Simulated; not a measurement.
{"formula": "LiMnSnS4", "space_group": "Imma", "property": "band gap", "method": {"name": "HSE06, without phonons or spin–orbit coupling, but for the values that name the coupling", "program": "dft", "known_error": "In our tests on 44 magnetic insulators of 3d metals, HSE06 missed the measured gap, mostly an edge of absorption, by 0.7 eV on average, and was usually too wide."}, "notes": ["HSE06's band edges were sought on its k-mesh, at points where the ground state's bands lie at or near their edges, and where its own levels pointed to a narrower gap. So a place that symmetry doesn't fix is usually taken from those bands, and is only rough.", "HSE06 can hold up moments and open a false gap in a compound that is really a metal, as many with one d electron or a mixed valence are.", "That is with the moments along c, and is only an estimate, since a magnet's band edges may be other states in the two methods.", "Coordinates of k are in the reciprocal axes of the conventional cell.", "The remaining notes are on the crystal's structure and ground state.", "r²SCAN can choose the wrong magnetic order, or give one to a crystal that really has none."], "caution": "The crystal's structure or ground state is in some doubt; see the notes after the results.", "structure": {"cell": {"a": 7.074, "b": 7.334, "c": 10.892}, "sites": [["Li", "4e", 0, 0.25, 0.6418], ["Mn", "4c", 0.25, 0.25, 0.25], ["Sn", "4a", 0, 0, 0], ["S", "8h", 0, 0.0303, 0.2391], ["S", "8i", 0.2529, 0.25, 0.4954]], "relaxed_in": "r²SCAN", "starting_structure": "a calculated one from the Alexandria database"}, "values": {"band_gap_eV": 1.0, "gap_type": "indirect", "valence_top_at": "zone-boundary point k = (0.5, 0, 0.5)", "conduction_bottom_at": "zone-boundary point k = (0.5, 0.5, 0.5)", "least_direct_gap_eV": 1.14, "least_direct_gap_at": "near k = (0.5, 0.43, 0.5)", "band_gap_with_spin_orbit_eV": 1.0}, "ground_state": {"method": "r²SCAN", "program": "dft", "energy_above_hull_meV_per_atom": 4, "band_gap_eV": 0.3, "band_gap_with_spin_orbit_eV": 0.3, "magnetic_order": "antiferromagnetic"}, "notes_on_the_results": {"notes": ["Spin–orbit coupling doesn't change the gap in r²SCAN on this structure, and so is taken not to change HSE06's.", "The remaining notes are on the crystal's structure and ground state.", "Calculated moments can open a gap as narrow as this crystal's in one that is really a metal, as r²SCAN's do in TaSe₂, though a real gap may also be wider."]}, "run_times": {"this_property": ["HSE06 single point with band energies, 2 runs (14 atoms, 3×3×3 k-mesh, spin-polarised): 32 s (bands at 6 k-points) and 51 s (bands at 7 k-points) on 16 vCPUs (Intel Xeon).", "PBEsol+U single point, 2 runs (14 atoms, 2×2×2 k-mesh, spin-polarised): 5 to 9 s each on 4 vCPUs.", "PBEsol+U search for the lowest filling of the orbitals (14 atoms, 2×2×2 k-mesh, spin-polarised, light settings): 4 s on 4 vCPUs (AMD EPYC).", "Together these used 23 vCPU-minutes."]}}